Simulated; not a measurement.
{"formula": "RbLiOs2O8", "space_group": "C2/m", "property": "band gap", "method": {"name": "HSE06, without phonons or spin–orbit coupling", "program": "dft", "known_error": "We have no test on such magnets, and in our tests on 44 magnetic insulators of 3d metals HSE06 missed the measured gap by 0.7 eV on average."}, "notes": ["Whether the gap is direct is judged in the zone of the magnetic cell, which is twice as large as the crystal's primitive cell and folds its bands.", "In our tests on eight semiconductors of Ru or Ir, HSE06's gaps were 0.3 eV wider than measured on average, and r²SCAN's were the nearer in six.", "Spin–orbit coupling, which is left out, may change this gap.", "An atomic sphere holds only a third to three quarters of a 4d or 5d ion's spin.", "The remaining notes are on the crystal's structure and ground state.", "r²SCAN can choose the wrong magnetic order, or give one to a crystal that really has none."], "caution": "Some of these results are doubtful; see the notes after them.", "values": {"band_gap_eV": 1.73, "gap_type": "indirect, but nearly direct", "least_direct_gap_eV": 1.75, "band_gap_with_spin_orbit_eV": null, "sizes_of_the_largest_moments_within_atomic_spheres_μB": {"Os": 0.3, "O": 0.1}}, "structure": {"cell": {"a": 8.362, "b": 5.954, "c": 8.169, "beta": 95.99}, "sites": [["Rb", "2a", 0, 0, 0], ["Li", "2c", 0, 0, 0.5], ["Os", "4i", 0.3856, 0, 0.7033], ["O", "4i", 0.2455, 0, 0.5319], ["O", "4i", 0.3264, 0, 0.9015], ["O", "8j", 0.0084, 0.2489, 0.309]], "relaxed_in": "r²SCAN", "starting_structure": "a calculated one from the Alexandria database"}, "ground_state": {"method": "r²SCAN", "program": "dft", "energy_above_hull_meV_per_atom": 35, "band_gap_eV": 0.48, "band_gap_with_spin_orbit_eV": 0.47, "magnetic_order": "antiferromagnetic"}, "notes_on_the_results": {"notes": ["HSE06 can hold up moments and open a false gap in a compound of a 4d or 5d metal that is really a metal, as many ruthenates and molybdates are.", "HSE06 with spin–orbit coupling isn't set up here for magnets. The change that the coupling makes in r²SCAN would leave a gap of 1.72 eV, but what it does to this partly filled shell there needn't hold in HSE06."]}, "run_times": {"this_property": ["HSE06 single point with band energies (24 atoms, 16 k-points, bands at 4 k-points, spin-polarised): 73 s on 16 vCPUs (Intel Xeon)."]}}